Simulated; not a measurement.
{"formula": "C13H10BrClN2PdS", "space_group": "P-1", "property": "spin–orbit splittings at the band edges", "method": {"name": "r²SCAN with spin–orbit coupling", "program": "dft", "known_error": "In our tests on 11 semiconductors with no atom heavier than tellurium, r²SCAN's split-off energies were typically 5% under the measured ones (in Carrier and Wei, arXiv:cond-mat/0403409), while its gaps are usually too narrow, and its spin splittings have had only one test against measurement (Sakano et al., arXiv:1205.3005)."}, "notes": ["The bands, and so the gap, were made self-consistent with spin–orbit coupling, with no atom moved.", "The crystal has an inversion, which with time reversal keeps every level twofold, so no band's spins are split.", "Coordinates of k are in the reciprocal axes of the conventional cell."], "caution": "The crystal's structure or ground state is in some doubt; see the notes after the results.", "values": {"r²SCAN_gap_without_the_coupling_eV": 1.58, "r²SCAN_gap_with_the_coupling_eV": 1.57, "valence_top_at": "zone-boundary point k = (0, 0, 0.5)", "conduction_bottom_at": "Γ", "valence_spin_splitting_meV": 0, "valence_spin_splitting_coefficient_α_eV_Å": 0, "conduction_spin_splitting_meV": 0, "conduction_spin_splitting_coefficient_α_eV_Å": 0}, "structure": {"cell": {"a": 7.195, "b": 8.803, "c": 11.229, "alpha": 106.59, "beta": 92.91, "gamma": 97.86}, "sites": [["N", "2i", 0.2223, 0.0835, 0.0174], ["N", "2i", 0.2641, 0.9423, 0.9807], ["H", "2i", 0.0852, 0.4403, 0.3696], ["H", "2i", 0.0791, 0.4677, 0.8581], ["H", "2i", 0.1384, 0.3616, 0.1445], ["H", "2i", 0.1892, 0.9784, 0.3907], ["H", "2i", 0.2227, 0.381, 0.9478], ["H", "2i", 0.2558, 0.0845, 0.7984], ["H", "2i", 0.2688, 0.3685, 0.7918], ["H", "2i", 0.3205, 0.961, 0.5798], ["H", "2i", 0.3985, 0.6862, 0.5151], ["H", "2i", 0.4296, 0.5383, 0.6718], ["Pd", "2i", 0.2842, 0.8167, 0.1006], ["C", "2i", 0.1181, 0.3224, 0.3236], ["C", "2i", 0.134, 0.2121, 0.3896], ["C", "2i", 0.1456, 0.2776, 0.1981], ["C", "2i", 0.1781, 0.0594, 0.335], ["C", "2i", 0.1899, 0.1253, 0.1413], ["C", "2i", 0.2074, 0.0138, 0.21], ["C", "2i", 0.2199, 0.4423, 0.8761], ["C", "2i", 0.2934, 0.9654, 0.7692], ["C", "2i", 0.3035, 0.8801, 0.8564], ["C", "2i", 0.3276, 0.8947, 0.6473], ["C", "2i", 0.3537, 0.7259, 0.8208], ["C", "2i", 0.3724, 0.74, 0.6111], ["C", "2i", 0.388, 0.6563, 0.698], ["S", "2i", 0.389, 0.6252, 0.9351], ["Br", "2i", 0.3251, 0.6887, 0.2635], ["Cl", "2i", 0.0954, 0.2651, 0.5463]], "relaxed_in": "r²SCAN+rVV10", "starting_structure": "a measured one from the Crystallography Open Database"}, "ground_state": {"method": "r²SCAN+rVV10", "program": "dft", "energy_above_hull_meV_per_atom": 343, "magnetic_order": "none"}, "notes_on_the_results": {"notes": ["Without the coupling, neither edge is a threefold level that lies clear of the other bands, so no split-off energy is given.", "The remaining notes are on the crystal's structure and ground state.", "In our tests on crystals of molecules, so narrow a gap in r²SCAN+rVV10 was typically 25 to 40% narrower than HSE06's."]}, "run_times": {"this_property": ["r²SCAN single point, 2 runs (58 atoms): 8 s (18 k-points) and 28 s (72 k-points) on 16 vCPUs (AMD EPYC).", "r²SCAN single point with band energies, 3 runs (58 atoms, 18 k-points): from 7 s (bands at 15 k-points) to 40 s (bands at 52 k-points) on 16 vCPUs, summing to 67 s.", "r²SCAN+SOC single point with band energies (58 atoms, 18 k-points, with a search for the band edges over many further k-points): 30 s on 16 vCPUs (AMD EPYC).", "Together these used 35 vCPU-minutes."]}}